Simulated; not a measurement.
{"formula": "Sb2O3", "space_group": "Fd-3m", "property": "relaxed structure and ground state", "method": {"name": "vdW-DF3-opt2", "program": "VASP 6.6.1", "in_general": "The crystal is relaxed with density functional theory in VASP, a plane-wave PAW code, using vdW-DF3-opt2, a nonlocal van der Waals functional, with spin. DFT starts from a learned potential's guess (PET-MAD or PET-OMat) where that lies near the starting structure, and from the starting structure too where the guess goes far. A few collinear magnetic orders are tried wherever a moment survives, and the relaxation keeps the starting symmetry unless such an order lowers it. All this is at 0 K, for perfectly ordered crystals, without zero-point energy, spin–orbit coupling or a Hubbard U. VASP gives the energies, forces and stresses, and our own optimiser moves the atoms and the cell, with the stress corrected for the finite cutoff."}, "structure": {"origin_choice": 2, "cell": {"a": 11.134}, "sites": [["Sb", "32e", 0.2416, 0.2416, 0.2416], ["O", "48f", 0.3152, 0.125, 0.125]], "relaxed_in": "vdW-DF3-opt2", "starting_structure": "a measured one from the Crystallography Open Database", "before_relaxation": {"space_group": "Fd-3m", "origin_choice": 2, "cell": {"a": 11.152}, "sites": [["Sb", "32e", 0.2397, 0.2397, 0.2397], ["O", "48f", 0.3113, 0.125, 0.125]]}}, "values": {"volume_Å3_per_atom": 17.25, "density_g_per_cm3": 5.61, "formation_energy_eV_per_atom": -1.412, "band_gap_eV": 3.0, "least_direct_gap_eV": 3.25, "magnetic_order": "none"}, "measured": ["Measured at an unlisted temperature: a = 11.152 Å (Svensson, Acta Crystallographica B, 1975; COD 9007609). The relaxed volume is 0.5% smaller. In the measured cell, the relaxed fractional coordinates put every atom within 0.05 Å of its measured place."], "notes_on_the_results": {"notes": ["Relaxed Sb₂O₃: space group Fd-3m, 20 atoms in the primitive cell, 17.25 Å³ per atom, 5.61 g/cm³", "Neighbours: Sb has 6 O (3 at 2.01 and 3 at 2.88 Å) [SbO₃ trigonal pyramid]. O has 4 Sb (2 at 2.01 and 2 at 2.88 Å, the nearest two 132° apart). The shortest Sb–Sb distance is 3.67 Å.", "The strongest bonds, judged by their lengths, form separate Sb₄O₆ groups, and the shortest contact between those is Sb–O at 2.88 Å.", "Formation energy: −1.412 eV per atom, from rhombohedral Sb (space group R-3m) and O₂ molecules.", "Magnetism: no moments survive from a start with parallel spins.", "Band gap (vdW-DF3-opt2): 3.00 eV, indirect, from a point near k = (0.64, 0.64, 0) to Γ. The least direct gap is 3.25 eV, at a point near k = (0.11, 0, 0). Here k is in the reciprocal axes of the conventional cell."]}, "run_times": {"this_calculation": ["VASP, vdW-DF3-opt2 single point (20 atoms, 16 k-points, spin-polarised, light settings): 84 s on 32 vCPUs (AMD EPYC).", "The learned potential PET-OMat, finite-difference Hessian to precondition DFT's relaxation, 2 runs (20 atoms): 8 to 9 s each on 4 vCPUs (Intel Xeon).", "VASP, vdW-DF3-opt2 relaxation, 2 runs (20 atoms, 5 steps): 6.8 min (16 k-points) and 8.3 min (4×4×4 k-mesh) on 32 vCPUs (AMD EPYC).", "VASP, vdW-DF3-opt2 single point with band energies (20 atoms, 3×3×3 k-mesh, bands at 33 k-points): 2.7 min on 32 vCPUs (AMD EPYC).", "Together these used 10 vCPU-hours."]}}